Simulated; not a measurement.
{"formula": "Sc3GaO", "space_group": "Pm-3m", "property": "phonon spectrum", "method": {"name": "harmonic phonons by finite displacements in r²SCAN", "program": "The DFT code for the forces and phonopy 4.13 for the interpolation, with our own scripts for the force constants and sums", "known_error": "In our tests on crystals that r²SCAN makes metals without moments, the entropy at 298 K was typically 2% from the measured one and at worst 13% too low (13 crystals), the highest optical frequency at Γ, without any longitudinal shift, typically 4% and at worst 14% (14), and the zone's boundary wasn't tested."}, "notes": ["The force constants are from frozen waves at 6 distinct wavevectors, on a superlattice that is at least 15 Å across.", "The electrons are smeared by 0.15 eV, which weakens any anomaly that comes from the Fermi surface.", "The sums over the modes are given whether or not the crystal survives to each temperature, and leave out anharmonicity, thermal expansion and the electrons' part.", "The k-points can move a metal's low modes far: in our tests a denser mesh raised one by half in one metal, and made a large imaginary one real in another.", "An instability that the Fermi surface causes between the calculated wavevectors could be missed, as could a weak one to a uniform strain.", "The Debye temperature is that of a Debye spectrum with the same mean frequency, and can lie far from the usual one, which rests on the sound waves.", "The dispersion's lines are in the reciprocal axes of the conventional cell, and run from Γ up to the wave that doubles the primitive cell. A point with * is interpolated, which is least sure for the lowest branches, and can make a real mode imaginary."], "structure": {"cell": {"a": 4.337}, "sites": [["Sc", "3c", 0, 0.5, 0.5], ["Ga", "1a", 0, 0, 0], ["O", "1b", 0.5, 0.5, 0.5]], "relaxed_in": "r²SCAN", "starting_structure": "a calculated one, made by putting other elements into a structure from the Materials Project or the Crystallography Open Database and relaxing it with the learned potential PET-OMat"}, "values": {"has_imaginary_modes": false, "highest_frequency_cm-1": 518, "optical_frequencies_at_gamma_cm-1": [147, 147, 147, 224, 224, 224, 255, 255, 255, 518, 518, 518], "frequencies_at_zone_boundary_cm-1": {"M": [43, 133, 133, 137, 173, 173, 174, 174, 200, 223, 269, 345, 440, 440, 508], "R": [93, 93, 93, 141, 141, 141, 202, 202, 202, 279, 279, 346, 432, 432, 432], "X": [126, 126, 145, 145, 150, 156, 181, 182, 182, 239, 239, 302, 448, 507, 507]}, "dispersion_cm-1": {"(ζ, 0, 0)": {"ζ = 0": [0, 0, 0, 147, 147, 147, 224, 224, 224, 255, 255, 255, 518, 518, 518], "ζ = 1/8*": [36, 36, 63, 146, 146, 152, 217, 222, 222, 252, 252, 260, 510, 517, 517], "ζ = 1/4*": [72, 72, 113, 145, 145, 163, 196, 211, 211, 246, 246, 273, 489, 513, 513], "ζ = 3/8*": [107, 107, 142, 145, 145, 169, 175, 194, 194, 241, 241, 292, 462, 509, 509], "ζ = 1/2": [126, 126, 145, 145, 150, 156, 181, 182, 182, 239, 239, 302, 448, 507, 507]}, "(ζ, ζ, 0)": {"ζ = 0": [0, 0, 0, 147, 147, 147, 224, 224, 224, 255, 255, 255, 518, 518, 518], "ζ = 1/8*": [51, 54, 86, 146, 148, 153, 212, 217, 219, 249, 252, 263, 508, 510, 515], "ζ = 1/4": [92, 100, 140, 142, 148, 163, 185, 203, 210, 232, 251, 288, 483, 486, 510], "ζ = 3/8*": [77, 131, 131, 138, 160, 172, 178, 182, 212, 220, 259, 325, 454, 457, 508], "ζ = 1/2": [43, 133, 133, 137, 173, 173, 174, 174, 200, 223, 269, 345, 440, 440, 508]}, "(ζ, ζ, ζ)": {"ζ = 0": [0, 0, 0, 147, 147, 147, 224, 224, 224, 255, 255, 255, 518, 518, 518], "ζ = 1/8*": [63, 63, 103, 147, 147, 156, 208, 214, 214, 250, 250, 266, 507, 507, 509], "ζ = 1/4*": [105, 105, 138, 138, 146, 164, 194, 204, 204, 244, 244, 300, 481, 481, 484], "ζ = 3/8*": [99, 99, 114, 138, 138, 144, 205, 205, 208, 260, 260, 335, 450, 450, 451], "ζ = 1/2": [93, 93, 93, 141, 141, 141, 202, 202, 202, 279, 279, 346, 432, 432, 432]}}, "density_of_states": {"bin_width_cm-1": 40, "percent_of_modes": [0, 2, 9, 25, 13, 16, 9, 3, 3, 0, 1, 9, 10]}, "mean_frequency_cm-1": 241, "mean_frequency_by_element_cm-1": {"Sc": 211, "Ga": 138, "O": 432}, "debye_temperature_of_the_mean_frequency_K": 461, "widest_gap_cm-1": 86, "branch_groups": [{"branches": 12, "range_cm-1": [0, 346], "kinetic_energy_percent": {"Sc": 70, "Ga": 25}}, {"branches": 3, "range_cm-1": [432, 518], "kinetic_energy_percent": {"O": 82, "Sc": 18}}], "zero_point_energy_meV_per_atom": 44.7, "vibrational_free_energy_meV_per_atom": {"50 K": 45, "100 K": 42, "200 K": 29, "298 K": 6, "600 K": -104, "1000 K": -309}, "vibrational_entropy_J_per_K_mol_atoms": {"50 K": 1.6, "100 K": 7.2, "200 K": 18.2, "298 K": 26.4, "600 K": 42.6, "1000 K": 55.1}, "isochoric_heat_capacity_J_per_K_mol_atoms": {"50 K": 4.4, "100 K": 12.1, "200 K": 19.2, "298 K": 21.9, "600 K": 24.1, "1000 K": 24.6}, "isochoric_specific_heat_at_298_K_J_per_g_K": 0.496, "mean_on_site_force_constant_N_per_m": {"Sc": 142, "Ga": 81, "O": 185}, "rms_displacement_along_one_axis_at_298_K_Å": {"Sc": 0.083, "Ga": 0.081, "O": 0.07}, "rms_displacement_along_one_axis_at_0_K_Å": {"Sc": 0.046, "Ga": 0.043, "O": 0.052}}, "ground_state": {"method": "r²SCAN", "program": "dft", "energy_above_hull_meV_per_atom": 0, "magnetic_order": "none"}, "notes_on_the_results": {"notes": ["The zone's boundary is listed only where a wave doubles the cell. The softest mode there has 100% of its kinetic energy on Sc. Sc moves furthest."]}, "run_times": {"this_property": ["r²SCAN single point (5 atoms, 1,024 k-points): 6 s on 4 vCPUs (AMD EPYC).", "r²SCAN single point, 15 runs: from 8 s (5 atoms, 1,024 k-points) to 1.7 min (20 atoms, 256 k-points) on 16 vCPUs, summing to 11 min.", "phonopy, phonon spectrum and thermal properties from given force constants (5 atoms): 1 s on 4 vCPUs (Intel Xeon).", "phonopy, phonon density of states from given force constants (5 atoms): 2 s on 4 vCPUs (Intel Xeon).", "phonopy, phonon dispersion from given force constants (5 atoms): 1 s on 4 vCPUs (Intel Xeon).", "Together these used 2.9 vCPU-hours."]}}